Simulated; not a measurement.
{"formula": "ZrFeIrAl", "space_group": "F-43m", "property": "orbital make-up of the electronic states", "method": {"name": "r²SCAN, with Löwdin's projections of the states", "program": "our DFT code", "known_error": "In our tests on 61 crystals, our DFT code and VASP agreed within 0.05 eV on a centre and 1 point on a share nine times in ten, but another choice of orbitals often changes a share by 10 to 60% of itself, and typically moves a centre by 0.1 eV, or by 0.3 for an early metal's d and 0.7 for a metal's p."}, "notes": ["Our DFT code projects the states on free atoms' orbitals, made orthogonal by Löwdin's method, and our own script averages over energy, so counts and shares are approximate.", "A shell's centre is the mean energy of the middle 80% of its filled states, over all its element's atoms, and its marks are the means around their 10% and 90% points. Its count includes its share of the bonds, so a formally empty shell has one too.", "Energies are from the valence-band top, and states are counted down to −12 eV, or −17 for Zr 4d and Al 3p. A shell may have gaps between its marks, so its centre is a mean and needn't be a level. Weight in a distant band can pull a mark far out, and the centre too.", "The shares of the highest filled and the lowest empty state are means over any states that are degenerate with them. Those within 0.3 eV can differ, since a flatter band nearby can outweigh that state.", "The rest of the states lies in shells that aren't named, such as most elements' outer s, or in no orbital, as between the atoms. Most metals' empty p shells aren't projected on, so their neighbours' counts and shares take in part of that weight.", "These states are calculated without spin–orbit coupling, which would split Ir 5d.", "The remaining notes are on the crystal's structure and ground state.", "r²SCAN puts the magnetic metals Cr, Fe and Co too low in energy beside many of their compounds, so one that has been made can seem unstable, most of all where that element is among its competing phases.", "In an intermetallic compound, boride, carbide or silicide of a transition metal, the gap in r²SCAN can be too wide as well as too narrow."], "values": {"filled_shells": {"Zr 4d": {"electrons_per_atom": 3.1, "centre_eV": -3.02, "lower_mark_eV": -5.7, "upper_mark_eV": -1.0}, "Fe 3d": {"electrons_per_atom": 7.0, "centre_eV": -1.26, "lower_mark_eV": -3.0, "upper_mark_eV": -0.7}, "Ir 5d": {"electrons_per_atom": 8.0, "centre_eV": -3.4, "lower_mark_eV": -5.0, "upper_mark_eV": -1.6}, "Al 3p": {"electrons_per_atom": 2.4, "centre_eV": -3.46, "lower_mark_eV": -5.8, "upper_mark_eV": -1.0}}, "shares_within_0.3_eV_of_the_valence_band_top_percent": {"Fe 3d": 39, "Al 3p": 24, "Zr 4d": 15, "Ir 5d": 12, "the rest": 10}, "shares_within_0.3_eV_of_the_conduction_band_bottom_percent": {"Fe 3d": 67, "Ir 5d": 20, "Zr 4d": 6, "Al 3p": 4, "the rest": 2}, "shares_of_the_highest_filled_state_percent": {"Zr 4d": 38, "Fe 3d": 36, "Ir 5d": 14, "the rest": 11}, "shares_of_the_lowest_empty_state_percent": {"Fe 3d": 79, "Ir 5d": 21}}, "structure": {"cell": {"a": 6.183}, "sites": [["Zr", "4a", 0, 0, 0], ["Fe", "4c", 0.25, 0.25, 0.25], ["Ir", "4d", 0.75, 0.75, 0.75], ["Al", "4b", 0.5, 0.5, 0.5]], "relaxed_in": "r²SCAN", "starting_structure": "a calculated one from the Open Quantum Materials Database"}, "ground_state": {"method": "r²SCAN", "program": "our DFT code", "energy_above_hull_meV_per_atom": 122, "magnetic_order": "none"}, "run_times": {"this_property": ["Our DFT code, r²SCAN single point with density of states (4 atoms, 8×8×8 k-mesh, 16×16×16 k-mesh for the density of states): 11 s on 4 vCPUs (AMD EPYC)."]}}